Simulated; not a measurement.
{"property": "adsorption energy", "adsorbate": "GeCl4", "adsorbate_name": "germanium tetrachloride", "adsorbate_formula": "Cl4Ge", "surface": "amorphous SiO₂ with 4.1 OH per nm²", "series": ["Adsorption of the compounds MCl4 on amorphous SiO₂ with 4.1 OH per nm², changing the central atom M", "Adsorption of GeCl4 on hydroxylated amorphous oxides, changing the oxide", "Adsorption of GeCl4 on hydroxylated SiO₂, changing its form and face", "Adsorption of GeCl4 on the metals, nitrides and oxides that meet in selective deposition, changing the surface"], "definition": "The energy of the slab with one adsorbate, less those of the relaxed clean slab and the free adsorbate, so that a negative one means binding. It has no zero-point, thermal or spin–orbit term.", "method": "Plane-wave PAW DFT, with a dipole correction and Gaussian smearing of 0.01 eV, extrapolated to none. r²SCAN+rVV10 relaxed the slabs at a cutoff of 570 eV with the Γ point. rev-vdW-DF2, RPBE-D3, HSE06-D3 and ωB97M-V are self-consistent single points on those structures, at 510 eV (570 for ωB97M-V). D3 is the dftd3 library's, with zero damping for RPBE and Becke–Johnson damping for HSE06. The free adsorbate is in a box, at Γ. The DFT code's cutoffs are the middle of a smooth edge, and its single points have its search for lower electronic states. The slab's runs have no spin, and that with the adsorbate was tested for a magnetic state.", "slab": "The slab was cut from a glass that the learned potential PET-MAD-S 1.6 quenched from the melt, and that r²SCAN+rVV10 relaxed to zero stress. Its lower part is held, and the cut bonds there are capped with H or OH. That potential chose which silanols to condense, and annealed the top, and r²SCAN+rVV10 then chose among several forms. Its cell has 60 O, 29 Si and 12 H, and one adsorbate on one side, which is 0.69 per nm².", "search": "The learned potential PET-MAD with D3 and another learned potential proposed poses from 208 starts and 48 further moves. DFT took a few steps in 10 trials, and went on to relax 4. The search was for the whole molecule, and didn't look for its reactions, whose products may lie much lower. Starts were put in contact, so a barrier may lie between the gas and a structure here.", "known_errors": "Against 14 measured energies of small molecules on hydroxylated silica, r²SCAN+rVV10 failed our check. It missed them by 0.51 eV on average (95% of their mean), mostly binding too strongly, and changes between like cases by 0.30 eV (326%). The other methods' errors in the energies were 83% in rev-vdW-DF2, 78% in RPBE-D3, 101% in HSE06-D3 and 93% in ωB97M-V. All but one of those cases set a powder against the best site of a small patch of glass, which has deep hollows and strained Si. They leave out additions across a Si–O bond, by a rule made after the first results. On quartz, the one crystal, r²SCAN+rVV10's error was 5%. None of those adsorbates had Cl or Ge. In 76 adsorptions of molecules on silicon and, less often, its oxide and nitride, mostly weak ones, the mean differences from our values corrected to CCSD(T) were 8% (0.05 eV) for r²SCAN+rVV10, 10% for rev-vdW-DF2, 12% for ωB97M-V, 15% for RPBE-D3 and 17% for HSE06-D3. In 70 random cases, two searches that were at least as thorough as this one differed by over 0.05 eV in five (by up to 1.2 eV, or about 50%), and in a sixth only one of them found a minimum with the molecule whole. So a lower structure is missed in a few per cent or more. In 25 cases, 1.3 to 2 times the area moved the energy by 0.02 eV on average (1%), and 0.19 at most. In 27 cases on nine crystalline faces, a slab half as thick again moved it by 0.01 eV on average (1%) and 0.08 at most, but on rutile TiO₂(110) the thickness moved it by up to 0.3 eV (12%). ", "notes": ["This is one patch of 1.5 nm² of one glass, whose sites differ from each other and from other patches'. It has strained small rings, and hollows about 5 Å deep.", "The energies here count from a higher, metastable form."], "adsorption_energy_eV": {"r²SCAN+rVV10": -0.63, "rev-vdW-DF2": -0.58, "RPBE-D3": -0.61, "HSE06-D3": -0.8, "ωB97M-V": -0.67}, "agreement": "The 5 functionals agree on the sign. They span 0.22 eV, or 35% of r²SCAN+rVV10's value.", "log10_of_the_desorption_rate_per_s": {"about": "Only an estimate, which takes the binding energy for the barrier. Its prefactor of 1e16 per second is assumed, and could be off by two or three powers of ten. Each 0.1 eV of error in the energy is about another, and r²SCAN+rVV10 mostly binds too strongly, so the true rate is probably higher, and may lie outside the range. A reaction may come first.", "150 °C": {"r²SCAN+rVV10": 8, "range_over_the_functionals": [6, 9]}, "300 °C": {"r²SCAN+rVV10": 10, "range_over_the_functionals": [9, 11]}}, "in_r²SCAN+rVV10": {"geometry": {"about": "A bond here is a distance within 0.4 Å of the sum of two covalent radii, or 0.3 Å with H.", "binding": "No atom of it is within bonding distance of the surface. It accepts 1 hydrogen bond.", "hydrogen_bonds_ang": [{"surface O–H···Cl": 2.42}], "height_of_its_lowest_Cl_over_the_outermost_O_ang": -1.66, "its_most_changed_bonds_free_and_adsorbed_ang": {"Ge–Cl": [[2.115, 2.141], [2.114, 2.103], [2.115, 2.109], [2.115, 2.117]]}, "largest_move_in_the_slab_but_for_H_ang": {"O": 0.06}, "shortest_distance_to_its_periodic_images_ang": 9.22}, "parts_of_the_energy_eV": {"straining_the_slab": 0.01, "straining_the_adsorbate": 0.01, "joining_the_two_in_those_shapes": -0.65}, "rVV10's_term_within_the_whole_eV": -0.4, "bader_charges_e": {"net_on_the_adsorbate's_atoms": 0.03, "at_its_closest_bonds_before_and_after": {"surface H (which had bonds to 1 O)": [0.62, 0.63], "adsorbate Cl (which had bonds to 1 Ge)": [-0.49, -0.5]}}, "dipole_of_the_free_adsorbate_debye": 0.0, "shift_of_the_vacuum_level_on_adsorption_eV": -0.04, "vibrations": {"about": "Harmonic and unscaled. The slab is fixed. Modes against the surface are rough, and those under 100 cm⁻¹ aren't listed.", "free_per_cm": [450, 448, 448, 387, 168, 168, 168, 123, 123], "adsorbed_per_cm": [460, 449, 428, 383, 172, 169, 167, 131, 128], "change_of_zero_point_energy_on_adsorption_eV": 0.01}, "structure": {"about": "In Å, from the slab's nearest atom, with z along the outward normal.", "cell_ang": [[12.048, 0.0, 0.0], [-0.184, 12.041, 0.0], [0.0, 0.0, 32.0]], "adsorbate": ["Ge 3.55 -0.45 0.30", "Cl 4.76 -0.15 -1.40", "Cl 1.82 -1.59 -0.23", "Cl 2.89 1.41 1.06", "Cl 4.60 -1.51 1.79"], "nearest_atoms_of_the_slab": ["H 0.00 0.00 0.00", "O -0.60 -3.79 -0.18", "O 7.34 -1.99 -2.40", "O 7.57 -1.99 0.26", "O -0.75 0.60 -0.09", "O 1.88 -0.15 -3.30", "O 0.32 3.05 -0.52", "H 7.77 -1.04 0.13", "O 2.15 2.43 -2.21", "O 2.14 -2.82 -3.71", "Si 1.36 3.72 -1.57", "H -0.67 -4.37 0.59", "O 4.31 2.29 -4.35", "O 7.28 2.66 -0.55", "O 8.11 1.31 -2.75"]}}, "orbital_levels_from_the_vacuum_eV": {"about": "A thin slab's edges differ from a thick crystal's, and may be those of either face. An empty level within 1.2 eV of the vacuum is left out.", "r²SCAN+rVV10": {"clean_slab_over_the_whole_zone": {"highest_filled": -8.15, "lowest_empty": -1.94}, "free_adsorbate": {"highest_filled": -8.57, "lowest_empty": -3.28}, "with_the_adsorbate_on_the_mesh": {"highest_filled": -8.1, "lowest_empty": -3.41, "shares_of_those_on_the_adsorbate": [0.06, 0.96]}}, "HSE06": {"clean_slab_over_the_whole_zone": {"highest_filled": -9.09, "lowest_empty": -1.75}, "free_adsorbate": {"highest_filled": -9.27, "lowest_empty": -2.94}, "with_the_adsorbate_on_the_mesh": {"highest_filled": -9.01, "lowest_empty": -3.0, "shares_of_those_on_the_adsorbate": [0.16, 0.95]}}}, "runs_below": "They are those on the slab with its adsorbate, and any that ran out of memory. The references' had like inputs, and are left out with their warnings. The first steps were stopped after six on purpose, which the DFT code can call a failure.", "run_times": ["relaxations with a learned potential, and not DFT (106 atoms): 25 s on one shared H100.", "search for poses with the learned potential PET-MAD-S 1.6.0 and D3 (106 atoms): 940 s on 16 vCPUs (AMD EPYC).", "r²SCAN+rVV10 first steps from several poses in the DFT code, 3 runs (106 atoms): 116 to 888 s each on 8 vCPUs (AMD EPYC, Intel Xeon).", "r²SCAN+rVV10 relaxation, 4 runs (106 atoms): 88 to 213 s each on 8 vCPUs (AMD EPYC, Intel Xeon).", "r²SCAN+rVV10 forces at displaced structures, for vibrations, in the DFT code (106 atoms): 798 s on 8 vCPUs (AMD EPYC).", "r²SCAN+rVV10 single point, 2 runs (106 atoms): 115 to 170 s each on 8 vCPUs (AMD EPYC).", "rev-vdW-DF2 and RPBE single points (106 atoms): 26 s on 8 vCPUs (AMD EPYC).", "HSE06 single point (106 atoms): 11 s on one H200.", "ωB97M-V single point (106 atoms): 22 s on one H200."]}